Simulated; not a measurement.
{"formula": "C", "space_group": "Fd-3m", "property": "surface energy and band edges", "of": {"face": "(1 1 0)", "termination": "C, with C at 1.26 Å beneath it as cut"}, "method": {"name": "r²SCAN on a slab, with HSE06 for the band edges that are marked so", "program": "dft", "known_error": "In our tests on ten faces, ionisation energies were on average 0.4 eV off in HSE06 and 0.8 in r²SCAN, and up to 1.1 and 1.7 too low (MgO), and seven faces' affinities 0.3 and 0.4 eV off on average, and up to 0.9 and 1.2; the surface energy is untested."}, "notes": ["The band edges given are the crystal's own.", "Broken C–C bonds may be left dangling, and a face that rebonds can have a far lower energy and other band edges.", "The surface stress is rough: in our test on one face of a metal, it went from 0.8 to 1.9 N/m with the mesh and the thickness.", "The cut breaks 22.3 C–C (1.54 Å) bonds per nm², for the two new faces together.", "The slab is bare and stoichiometric. A learned potential (PET-OMat) chose its cut and starting positions, from which r²SCAN relaxed it, with its middle held. A reconstruction may have been missed.", "The remaining notes are on the crystal's structure and ground state.", "A real form can lie above another if it is made at high pressure or temperature. DFT can also misrank two forms, as r²SCAN puts rutile above anatase, and hcp Co above bcc.", "The gap in r²SCAN is typically 20 to 30% too narrow, by our tests."], "caution": "Some of these results are doubtful; see the notes after them.", "values": {"surface_energy_J_per_m2": 5.63, "ionisation_energy_eV": 6.4, "electron_affinity_eV": 2.04, "ionisation_energy_hse06_eV": 6.85, "electron_affinity_hse06_eV": 1.55, "work_function_eV": 5.54, "gap_at_face_eV": 0.0, "tensile_surface_stress_averaged_over_directions_N_per_m": -5.5, "outer_atoms_move_out_from_slab_middle_A": {"C": -0.17}}, "measured": ["The measured electron affinity is 0.5 eV, on the (100) face, for the bare surface with a 2×1 reconstruction (quoted by Nebel, arXiv:2005.03893, 2020).", "The measured electron affinity is 0.38 eV, on the (111) face, for the bare surface with a 2×1 reconstruction, on a single crystal (quoted by Nebel, arXiv:2005.03893, 2020).", "A measured value depends on the face, and on how clean and flat the surface was.", "Measured: electron affinity 0.6 eV (diamond, single crystal, (110) face, clean surface, UPS).", "Measured: electron affinity 1.4 eV (diamond, single crystal, (110) face, oxygen-terminated surface, UPS).", "Measured on C (diamond, Fd-3m): ionisation energy 6.02 eV (298 K, photoelectric threshold).", "Measured on C (diamond, Fd-3m): ionisation energy 6.02 eV (single crystal, photoelectric threshold, type IIb, photoemission).", "Measured on C (diamond, Fd-3m): surface energy 5 J/m² (freshly cleaved, rounded value).", "Measured on C (diamond, Fd-3m): work function 4.8 eV (photoelectric).", "Measured on C (diamond, Fd-3m): work function 4.8 eV (p-type).", "Measured on C (diamond, Fd-3m): work function 4.8 eV (natural diamond)."], "structure": {"origin_choice": 2, "cell": {"a": 3.56}, "sites": [["C", "8a", 0.125, 0.125, 0.125]], "relaxed_in": "r²SCAN", "starting_structure": "a measured one from the Crystallography Open Database", "slab": {"atoms": 32, "thickness_A": 20.1, "surface_cell": {"a": 2.52, "b": 3.56, "gamma": 90.0}}}, "ground_state": {"method": "r²SCAN", "program": "dft", "energy_above_hull_meV_per_atom": 113, "magnetic_order": "none"}, "notes_on_the_results": {"notes": ["The face has states of its own at the Fermi level. Moments or a larger reconstruction could open a gap and lower the energy.", "HSE06 was run on a mesh that is coarse for a slab with no gap, so its band edges are less sure.", "The final run, on a finer mesh than the relaxation's, leaves forces of up to 0.09 eV/Å, so the moves are rough.", "Another cut of this face gives 4.9 J/m².", "The remaining notes are on the crystal's structure and ground state.", "Another structure of this formula, a measured one (COD 1200018) in space group R-3m, whose strongest bonds, judged by their lengths, form layers, lies 113 meV per atom below the crystal."]}, "run_times": {"this_property": ["The learned potential PET-OMat, screening and relaxations of candidate slabs, 4 runs (at most 128 atoms): from 32 s (1 face) to 1.9 min (7 faces) on 16 vCPUs, summing to 4.0 min.", "r²SCAN relaxation in a fixed cell, 2 runs (cell with vacuum): 10 s (16 atoms, 49 k-points, 5 steps) and 13 s (24 atoms, 35 k-points, 4 steps) on 4 vCPUs (AMD EPYC).", "r²SCAN relaxation in a fixed cell, 8 runs (cell with vacuum): from 8 s (16 atoms, 225 k-points, 2 steps) to 2.7 min (48 atoms, 90 k-points, 6 steps) on 16 vCPUs, summing to 8.1 min.", "r²SCAN single point, 11 runs: from 2 s (4 atoms, 448 k-points) to 37 s (32 atoms, 96 k-points, cell with vacuum) on 4 vCPUs, summing to 2.6 min.", "r²SCAN single point, 5 runs: from 8 s (22 atoms, 484 k-points, cell with vacuum) to 59 s (64 atoms, 176 k-points, cell with vacuum) on 16 vCPUs, summing to 1.8 min.", "HSE06 single point with band energies (2 atoms, 432 k-points, bands at 2 k-points): 8 s on 16 vCPUs (Intel Xeon).", "r²SCAN single point with band energies, 2 runs (2 atoms, bands at 1 k-point): 1 s (432 k-points) and 1 s (8×8×8 k-mesh) on 4 vCPUs (AMD EPYC).", "r²SCAN single point with band energies (48 atoms, 32 k-points, bands at 48 k-points, cell with vacuum): 21 s on 16 vCPUs (Intel Xeon).", "HSE06 single point, 4 runs (cell with vacuum): from 13 s (16 atoms, 64 k-points) to 2.2 min (48 atoms, 24 k-points) on 16 vCPUs, summing to 3.5 min.", "Together these used 5.0 vCPU-hours.", "These runs were for 4 cuts of its faces together."]}}